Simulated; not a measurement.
{"formula": "BiVO4", "space_group": "I4_1/a", "property": "relaxed structure and ground state", "method": {"name": "AM05", "program": "VASP 6.6.1", "in_general": "The crystal is relaxed with density functional theory in VASP, a plane-wave PAW code, using AM05, a GGA functional, with spin. DFT starts from a learned potential's guess (PET-MAD or PET-OMat) where that lies near the starting structure, and from the starting structure too where the guess goes far. A few collinear magnetic orders are tried wherever a moment survives, and the relaxation keeps the starting symmetry unless such an order lowers it. All this is at 0 K, for perfectly ordered crystals, without zero-point energy, spin–orbit coupling, a Hubbard U or long-range dispersion forces. VASP gives the energies, forces and stresses, and our own optimiser moves the atoms and the cell, with the stress corrected for the finite cutoff.", "caveats": ["Spin–orbit coupling, which is left out, may narrow this gap. In our tests on 266 insulators with bismuth, pooled over methods from PBE and r²SCAN to hybrids and G₀W₀, it took 0.45 eV off the gap in the median, and up to 1.7."]}, "structure": {"origin_choice": 2, "cell": {"a": 5.115, "c": 11.616}, "sites": [["Bi", "4a", 0, 0.25, 0.125], ["V", "4b", 0, 0.25, 0.625], ["O", "16f", 0.1391, -0.0005, 0.2963]], "relaxed_in": "AM05", "starting_structure": "a calculated one from the Materials Project", "before_relaxation": {"space_group": "I4_1/a", "origin_choice": 2, "cell": {"a": 5.122, "c": 11.592}, "sites": [["Bi", "4a", 0, 0.25, 0.125], ["V", "4b", 0, 0.25, 0.625], ["O", "16f", 0.141, 0, 0.2959]]}}, "values": {"volume_Å3_per_atom": 12.66, "density_g_per_cm3": 7.08, "band_gap_eV": 2.14, "least_direct_gap_eV": 2.21, "magnetic_order": "none"}, "measured": ["Measured at 295 K, in space group C2/c: a = 7.247 Å, b = 11.697 Å, c = 5.090 Å and β = 134.22° (Sleight et al., Materials Research Bulletin, 1979; COD 9013437). The relaxed volume is 1.7% smaller. The relaxed crystal is more symmetric than the measured one: its cell's shape differs by strains of up to 1.1%, and its atoms are displaced by up to 0.10 Å."], "notes_on_the_results": {"notes": ["Relaxed BiVO₄: space group I4_1/a, 12 atoms in the primitive cell, 12.66 Å³ per atom, 7.08 g/cm³", "Neighbours: Bi has 8 O (4 at 2.43 and 4 at 2.47 Å) [BiO₈ triangular dodecahedron]. V has 4 O at 1.72 Å [VO₄ tetrahedron, angles 106 to 116°]. O has 1 V at 1.72 Å and 2 Bi at 2.43 and 2.47 Å. The shortest Bi–V distance is 3.62 Å, Bi–Bi 3.87 Å and V–V 3.87 Å.", "Elemental O couldn't be calculated in AM05, so there is no formation energy.", "Magnetism: no moments survive from a start with parallel spins.", "Band gap (AM05): 2.14 eV, indirect, from a point near k = (0.31, 0.36, 0) to a point near k = (0.09, 0.5, 0). The least direct gap is 2.21 eV, at a point near k = (0.11, 0.46, 0). Spin–orbit coupling, which is left out, may narrow this gap. In our tests on 266 insulators with bismuth, pooled over methods from PBE and r²SCAN to hybrids and G₀W₀, it took 0.45 eV off the gap in the median, and up to 1.7. Here k is in the reciprocal axes of the conventional cell."]}, "run_times": {"this_calculation": ["The learned potential PET-OMat, first guess at the structure, which DFT may not use (12 atoms): 10 s on 4 vCPUs (AMD EPYC).", "VASP, AM05 single point, 2 runs (12 atoms): 41 s (32 k-points, spin-polarised, light settings) and 57 s (128 k-points) on 16 vCPUs (AMD EPYC).", "The learned potential PET-OMat, finite-difference Hessian to precondition DFT's relaxation (12 atoms): 12 s on 4 vCPUs (AMD EPYC).", "VASP, AM05 relaxation (12 atoms, 32 k-points, 4 steps): 1.7 min on 16 vCPUs (AMD EPYC).", "VASP, AM05 single point with band energies (12 atoms, 75 k-points, bands at 132 k-points): 3.2 min on 16 vCPUs (AMD EPYC).", "Together these used 1.8 vCPU-hours."]}}